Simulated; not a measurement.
{"formula": "YCuSnSeS2", "space_group": "Cmcm", "property": "refractive index and optical absorption", "method": {"name": "r²SCAN by independent particles, moved to HSE06's gap, without excitons, local fields, phonons or spin–orbit coupling", "program": "dft", "known_error": "In our tests on 54 crystals with direct gaps over 1.2 eV, it missed the refractive index measured below the gap by 3% on average, while Abbe numbers were about a quarter too high, and absorption near the edge was often only half the measured."}, "notes": ["The onsets share the error of HSE06's gap. In our tests on 80 compounds of Cu or Ag, HSE06 missed the measured gap by 0.35 eV on average, and was usually too narrow.", "Coordinates of k are in the reciprocal axes of the conventional cell.", "The remaining notes are on the crystal's structure and ground state.", "r²SCAN puts Cu's and Ag's filled d levels too high, so such a compound's gap is typically 0.6 to 1.1 eV too narrow, and can close."], "values": {"refractive_index_at_long_wavelengths": 3.02, "electronic_permittivity": 9.11, "refractive_index_at_589_nm": 3.46, "refractive_index_at_589_nm_by_polarisation": {"along a": 3.64, "along b": 3.52, "along c": 3.21}, "birefringence_at_long_wavelengths": 0.28, "birefringence_at_589_nm": 0.432, "abbe_number": null, "onset_of_direct_absorption_at_1_per_μm_eV": 2.33, "onset_above_band_gap_eV": 0.61, "onset_of_direct_absorption_at_10_per_μm_eV": 2.77, "direct_absorption_at_589_nm_per_μm": 0, "efficiency_of_an_ideal_solar_cell_0.5_μm_thick_by_direct_absorption_percent": 12.1}, "structure": {"cell": {"a": 3.921, "b": 13.015, "c": 10.552}, "sites": [["Y", "4a", 0, 0, 0], ["Cu", "4c", 0, 0.469, 0.25], ["Sn", "4c", 0, 0.7706, 0.25], ["Se", "4c", 0, 0.0882, 0.25], ["S", "8f", 0, 0.3652, 0.0737]], "relaxed_in": "r²SCAN", "starting_structure": "a calculated one from the Open Quantum Materials Database"}, "ground_state": {"method": "r²SCAN", "program": "dft", "energy_above_hull_meV_per_atom": 81, "magnetic_order": "none"}, "notes_on_the_results": {"notes": ["Every transition is moved up by 0.53 eV, which makes the least direct gap 2.17 eV, as in HSE06. The band gap in HSE06 is 1.73 eV, and without phonons nothing is absorbed between the two.", "The transition across r²SCAN's least direct gap, at the zone-boundary point k = (0, 1, 0), is weak: its Kane energy 2|p|²/m is 0.54 eV, as a mean over polarisations (1.6 along a, 0.00 along b and 0.00 along c). The first transition at that point whose mean Kane energy is 1 eV or more lies 0.88 eV higher.", "Some polarisation reaches 1 per μm at 2.19 eV, and at 2.41 eV all of them do, a spread of 0.22 eV. By axis, it is first reached at 2.19 eV along a, 2.35 eV along b and 2.41 eV along c.", "Up to 9 eV, the mean ε₂, smoothed by 0.1 eV, has a peak of 18 at 3.8 eV.", "The mean index rises by 0.5203 from 656 to 486 nm, for an Abbe number of 4.7, which doesn't count, since the crystal absorbs at or near those wavelengths.", "Sunlight (AM1.5G) offers 21.8 mA/cm² above the band gap of 1.73 eV, of which a film 500 nm thick on a mirror, with no reflection at its front, absorbs 9.3 by direct transitions. With only the radiative loss of a perfect absorber with that gap, a film's efficiency would be 12.1%. With so indirect a gap a real film also absorbs with a phonon's help, as silicon does, and could be far more efficient."]}, "run_times": {"this_property": ["HSE06 single point with band energies (12 atoms, 81 k-points, bands at 6 k-points): 32 s on 16 vCPUs (AMD EPYC).", "r²SCAN single point with independent-particle optics (12 atoms, 80 k-points, 40-point k-mesh for the optics, 133 bands, k·p interpolation between the k-points): 67 s on 4 vCPUs (AMD EPYC).", "r²SCAN single point with independent-particle optics (12 atoms, 80 k-points, 1 k-point for the optics, 31 empty bands): 22 s on 4 vCPUs (AMD EPYC).", "Together these used 14 vCPU-minutes."]}}